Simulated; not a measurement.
{"formula": "Cs3Tb3PuS8", "space_group": "R-3m", "property": "effective masses", "method": {"name": "r²SCAN+rVV10 without spin–orbit coupling or phonons, as the bare bands' conductivity masses, averaged over each edge's carriers at 300 K", "program": "Our DFT code and BoltzTraP2 26.3.1", "known_error": "We have no test on magnets or on bands as narrow as its electrons', whose masses depend strongly on the functional, and whose real carriers often hop as small polarons."}, "notes": ["A carrier's mass is the harmonic mean over directions.", "The distance to the next band is the least at one k-point, among the states within 0.1 eV of the edge.", "The masses are averaged over magnetic domains.", "A density-of-states mass is that of one band with both spins which would hold as many carriers.", "Real 4f levels, which are left out, can lie within the gap, and then take the place of a band edge.", "The moments are held in their order, which a real crystal may have lost at 300 K. Another order, even of nearly the same energy, can halve or double a heavy mass.", "Values are capped at 50 mₑ. A heavier mass is only rough, and the interpolation's noise can make it far too light.", "In reality an actinide's 5f bands are much changed by spin–orbit coupling and by correlation, which are left out, so the figures for any edge that is made of them are only a rough guide.", "Coordinates of k are in the reciprocal axes of the conventional cell.", "The remaining notes are on the crystal's structure and ground state.", "Tb is calculated as trivalent, with its 4f electrons held in the core, so their moment and levels are left out. Its PAW file is pslibrary's, regenerated with an added f projector that was set by agreement with VASP.", "A partly filled 5f shell has several states in r²SCAN, and a calculation can end in one that is up to 0.1 eV per atom above the lowest, with another gap and another ranking of the magnetic orders.", "r²SCAN puts the filled 5f levels of plutonium too high and the empty ones too low, so the real gap may be much wider than r²SCAN's.", "The ground state's values with spin–orbit coupling are our DFT code's without it, plus the changes that VASP finds in r²SCAN, since our DFT code can't add it with our PAW files that hold 4f electrons in the core.", "r²SCAN+rVV10 can choose the wrong magnetic order, or give one to a crystal that really has none."], "caution": "Some of these results are doubtful; see the notes after them.", "values": {"electron_mass_mₑ": 10, "electron_masses_by_direction_mₑ": {"in the ab plane": 6.9, "along c": "over 50"}, "electron_density_of_states_mass_mₑ": 6.2, "effective_density_of_conduction_states_at_300_K_per_cm3": 3.9e+20, "conduction_bottom_at": "zone-boundary point k = (0, 0.5, 1)", "distance_to_the_next_conduction_band_of_its_spin_eV": 0.09, "distance_to_the_conduction_bottom_of_the_other_spin_eV": 1.14, "hole_mass_mₑ": 1.9, "hole_masses_by_direction_mₑ": {"in the ab plane": 1.3, "along c": 10}, "hole_density_of_states_mass_mₑ": 2.2, "effective_density_of_valence_states_at_300_K_per_cm3": 8.1e+19, "valence_top_at": "Γ", "distance_to_the_next_valence_band_of_its_spin_eV": 0.0, "distance_to_the_valence_top_of_the_other_spin_eV": 0.42}, "structure": {"cell": {"a": 8.066, "c": 24.4}, "sites": [["Cs", "9d", 0.5, 0, 0.5], ["Tb", "9e", 0.5, 0, 0], ["Pu", "3a", 0, 0, 0], ["S", "6c", 0, 0, 0.2727], ["S", "18h", 0.1636, 0.8364, 0.0596]], "relaxed_in": "r²SCAN+rVV10", "starting_structure": "a calculated one from the Alexandria database"}, "ground_state": {"method": "r²SCAN+rVV10", "program": "our DFT code", "energy_above_hull_meV_per_atom": 9, "magnetic_order_without_4f_moments": "ferromagnetic", "kind_of_order_is_decided_in_this_method": false}, "notes_on_the_results": {"notes": ["Electrons, whose edge lies at the zone-boundary point k = (0, 0.5, 1): 6.90 mₑ in the ab plane and 190 along c, with a harmonic mean of 10.2. Their density-of-states mass, that of one band with both spins which would hold as many carriers as all their valleys do, is 6.24 mₑ. At the edge's own wavevector, the next band of its spin lies 0.16 eV higher. Among the states within 0.1 eV of the edge, that vertical distance falls to about 0.09 eV. The other spin's edge lies about 1.14 eV higher.", "Two bands of one spin meet at the valence top, to within 5 meV.", "The gap of these bands, 0.83 eV, is well under HSE06's, 1.95, so their edges may be other states than the real ones, or have other shapes.", "The remaining notes are on the crystal's structure and ground state.", "The ground state's moments on plutonium are the spins alone, without the orbital moments that spin–orbit coupling brings. The real moments on plutonium, and their order, may be quite different, or they may vanish.", "The magnetic order is undecided, since the lowest states are too close to rank with confidence.", "The gap depends on the order: in r²SCAN+rVV10 and on the same k-points, another state, with opposed spins and no net moment, has a gap that is 0.13 eV wider."]}, "run_times": {"this_property": ["Our DFT code, r²SCAN+rVV10 single point with band energies, 5 runs (15 atoms, 84 k-points, spin-polarised): from 74 s (bands at 39 k-points) to 4.2 min (bands at 283 k-points) on 16 vCPUs (Intel Xeon), summing to 16 min.", "BoltzTraP2, band interpolation and Boltzmann transport (15 atoms, 9 bands, 539 irreducible k-points): 8 s on 4 vCPUs (AMD EPYC).", "Together these used 4.3 vCPU-hours."]}}